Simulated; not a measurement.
{"subject": "Diffusion of one Co adatom on Cu(111) with Pd in a quarter of its top layer", "series": ["Adatoms on Cu(111) with Pd in a quarter of its top layer, in which the adatom changes", "Co adatoms on Cu(111), with a solute in a quarter of its top layer, in which the solute changes"], "substrate": "The cell has Cu₆₀Pd₄ and one adatom, in 10.07 × 10.07 Å at 60°, and is 21.7 Å high. It was cut from the fcc crystal (a = 3.561 Å in r²SCAN+rVV10), with close-packed rows along x, and its lowest 32 atoms are held. The added element's arrangement is a chosen model, p(2×2), and wasn't compared with others, such as mixed, clustered or misfitted ones. The clean slab was relaxed in each semilocal method, also from one random shake, which found nothing lower by over 0.02 eV. No other reconstruction was tried, whatever the real face does.", "method": {"r²SCAN+rVV10": "Plane-wave PAW in the DFT code, with a cutoff of 510 eV (the middle of a smooth one), 3 × 3 k-points centred on Γ, Gaussian smearing of 0.15 eV extrapolated to zero, and a dipole correction. Spin is collinear, with a free moment. Each site and saddle is converged to 0.03 eV/Å on DFT's own forces, and each saddle's DFT curvature along its path is negative or nearly zero, unless a doubt says otherwise. Forces had an SCF tolerance of 1e-6 eV an atom, which is looser than the default. Each energy had the default, and the program's search for lower electronic states.", "PBEsol": "Converged in the same way at its own lattice constant (+0.1%), with a cutoff of 420 eV. r²SCAN+rVV10's points didn't give its barriers, so it had a search of its own, from those paths.", "RPBE": "Converged in the same way at its own lattice constant (+3.2%), with a cutoff of 420 eV. r²SCAN+rVV10's points didn't give its barriers, so it had a search of its own, from those paths.", "search": "The learned potential PET-OMat-S v1.0.0, corrected to this case's 17 r²SCAN+rVV10 points, proposed the structures. From 10 unlike places it found 3 sites and traced 2 paths between sites, and 6 exchanges with one surface atom, of which DFT followed the lowest if it came within about 0.6 eV of the hops. Every energy here is DFT's, but which sites a saddle joins, and the stability of each point in other directions, rest on that corrected potential. An exchange that DFT didn't follow can still end far below the adatom's lowest site.", "left_out": "The energies have no zero-point or thermal part, and no spin–orbit coupling. The cell is neutral, and the surface has no defects but those named."}, "known_errors": ["No measurement on a strained, capped, alloyed or partly covered metal was compared. Against 87 measured barriers on flat faces, mostly of metals, r²SCAN+rVV10's median error is 26% (0.08 eV), more often too high than too low, which misses our mark of 20%. Between cases that share an adatom or a substrate and differ by over 0.1 eV, it has the right order in 169 of 186 pairs, with a mean error of 47% of the mean difference. The measurements have errors too, and those of different laboratories sometimes differ severalfold. On the 67 that all three have, the median errors are 25% in r²SCAN+rVV10, 26% in PBEsol and 19% in RPBE.", "Against 26 measured adsorption energies of metal atoms, nearly all on metals, r²SCAN+rVV10's median error is 26% (0.53 eV; always guessing the measured median gives 15%), and it binds too strongly in 21. That misses our mark of 10%.", "A harder search from other starts, begun on another potential, was made for 24 random cases of this sort. It changed none of 31 barriers by over 0.03 eV, and 2 more had a value in only one of the searches. Rearranged structures are only met by chance, and it met one over 0.1 eV below the usual search's lowest in 1 of those cases. In one its lowest site was 1.6 eV (20%) higher.", "In 15 random cases on flat metals, two more layers with a finer k-mesh and more vacuum changed barriers by a mean of 0.01 eV (2% of their mean size) and at most 0.03 eV, and adsorption energies by a mean of 0.04 eV (1% or less of their mean size) and at most 0.14 eV. In 1 case the larger cell gave no barrier. In one more the two cells' lowest sites were unlike structures, 2.8 eV apart.", "In 11 random cases on flat metals, a wider cell changed barriers by a mean of 0.01 eV (3% of their mean size) and at most 0.07 eV, and adsorption energies by a mean of 0.04 eV (1% of their mean size) and at most 0.11 eV. In one more the two cells' lowest sites were unlike structures, 1.1 eV apart."], "meanings": "An adsorption energy is from the clean slab and the free atom, and is negative where the atom binds. A barrier for hopping is the highest saddle on the lowest route that was found from the adatom's lowest site to a copy of it, less that site's energy. A structure counts as rearranged, and not as a site, if an atom of the slab has left its place, or if the adatom lies over 2 Å below where it would touch the slab from above (by covalent radii).", "energies_eV": {"barrier for hopping, in the easiest direction": {"r²SCAN+rVV10": 0.146, "PBEsol": 0.151, "RPBE": 0.099}, "adsorption energy": {"r²SCAN+rVV10": -3.106, "PBEsol": -3.305, "RPBE": -2.335}}, "agreement_between_methods": ["The barrier for hopping spans 0.052 eV among these 3 methods, or 39% of their mean size.", "The adsorption energy spans 0.970 eV among these 3 methods, or 33% of their mean size.", "They agree on the sign of each energy that more than one of them gives."], "rates_per_second": {"about": "At 25, 100, 250 and 400 °C, for crossing one copy of that saddle from the site that its barrier counts from, by transition-state theory with no tunnelling or recrossing. Every method takes r²SCAN+rVV10's prefactors, which treat the adatom alone, on a held slab, as a quantum harmonic oscillator. The prefactors haven't been checked against measurements, and an error of 0.1 eV in a barrier changes a rate 49-fold at 25 °C and 5.6-fold at 400 °C.", "hopping, in the easiest direction": {"prefactor": "1.6e12, 1.6e12, 1.6e12, 1.6e12 (from vibrations of 1.7, 3.3 and 5.9 THz at the site, and 3.4 and 6.1 THz across the saddle)", "note": "The barrier is under 3 kT from 250 °C in RPBE, and from 400 °C in r²SCAN+rVV10 and PBEsol. The motion is then no longer by separate hops, and the rate is only a scale.", "r²SCAN+rVV10": "5.4e9, 1.7e10, 6.2e10, 1.3e11", "PBEsol": "4.4e9, 1.4e10, 5.5e10, 1.2e11", "RPBE": "3.3e10, 7.3e10, 1.8e11, 2.9e11", "fastest_over_slowest": "7.6, 5, 3.2, 2.5"}}, "routes_in_r²SCAN+rVV10": {"barrier for hopping, in the easiest direction": "Routes of this height span the whole plane. On the corrected potential one of them has 3 moves, of 2.4, 2.4 and 0.5 Å, and advances by (2.5, 4.4) Å."}, "sites_and_saddles_in_r²SCAN+rVV10": {"lowest site": {"place": "0.3 Å from an fcc hollow (above no atom of the second layer)", "nearest_neighbours_A": "2 Cu at 2.34, 1 Cu at 2.48", "height_over_the_clean_slab's_outermost_atom_A": 1.73, "most_displaced_atom_of_the_slab": "Cu, by 0.11 Å", "adatom's_Bader_charge_e": 0.25, "adatom's_Hirshfeld_moment_muB": 2.16, "cell's_moment_muB": 2.35, "change_in_the_work_function_eV": -0.48, "atoms_around_the_adatom_A": "Co 0.00 0.00 0.00; Cu -1.33 -0.44 -1.88; Cu 1.33 -0.44 -1.88; Cu 0.00 1.74 -1.77; Pd 0.00 -2.56 -1.64; Pd -2.52 1.77 -1.69; Pd 2.52 1.76 -1.69; Cu 0.00 -1.15 -3.88; Cu -2.52 -2.61 -1.80; Cu 2.52 -2.61 -1.80"}, "saddle of the hop": {"energy_over_the_lowest_site_eV": 0.146, "place": "0.2 Å from a bridge", "nearest_neighbours_A": "1 Cu at 2.32, 1 Pd at 2.42", "height_over_the_clean_slab's_outermost_atom_A": 1.86, "most_displaced_atom_of_the_slab": "Cu, by 0.11 Å", "adatom's_Bader_charge_e": 0.29, "adatom's_Hirshfeld_moment_muB": 2.26, "cell's_moment_muB": 2.52, "change_in_the_work_function_eV": -0.55, "adatom's_rough_share_of_the_motion_along_the_path": 0.98, "atoms_around_the_adatom_A": "Co 0.00 0.00 0.00; Cu -0.57 0.93 -2.04; Pd 0.72 -1.32 -1.89; Cu 1.93 0.89 -1.84; Cu -1.79 -1.26 -1.85; Cu 0.70 3.08 -1.92; Cu -3.08 0.90 -1.92; Cu 3.23 -1.29 -1.93; Cu -0.56 -3.48 -1.93; Pd -1.82 3.09 -1.85; Cu 0.71 0.17 -4.03"}, "other site 1": {"energy_over_the_lowest_site_eV": 0.008, "place": "a bridge", "nearest_neighbours_A": "2 Cu at 2.33, 1 Pd at 2.68, 1 Cu at 2.73", "height_over_the_clean_slab's_outermost_atom_A": 1.72, "most_displaced_atom_of_the_slab": "Cu, by 0.13 Å", "adatom's_Bader_charge_e": 0.27, "adatom's_Hirshfeld_moment_muB": 2.18, "cell's_moment_muB": 2.37, "change_in_the_work_function_eV": -0.47, "atoms_around_the_adatom_A": "Co 0.00 0.00 0.00; Cu -0.68 -1.16 -1.90; Cu 0.67 1.17 -1.90; Pd 1.84 -1.06 -1.64; Cu -1.84 1.06 -1.72; Pd -3.18 -1.09 -1.71; Pd -0.64 3.30 -1.71; Cu 3.15 1.10 -1.79; Cu 0.62 -3.27 -1.79; Cu -0.64 0.37 -3.88"}, "other site 2": {"energy_over_the_lowest_site_eV": 0.006, "place": "an hcp hollow (above an atom of the second layer)", "nearest_neighbours_A": "1 Cu at 2.36, 2 Cu at 2.37", "height_over_the_clean_slab's_outermost_atom_A": 1.7, "most_displaced_atom_of_the_slab": "Cu, by 0.07 Å", "adatom's_Bader_charge_e": 0.26, "adatom's_Hirshfeld_moment_muB": 2.14, "cell's_moment_muB": 2.34, "change_in_the_work_function_eV": -0.49, "atoms_around_the_adatom_A": "Co 0.00 0.00 0.00; Cu 1.30 0.75 -1.83; Cu 0.00 -1.50 -1.83; Cu -1.30 0.75 -1.83; Pd 2.51 -1.45 -1.66; Pd 0.00 2.90 -1.66; Pd -2.52 -1.45 -1.66; Cu 0.00 0.00 -3.86"}}, "in_the_other_searches": {"PBEsol": {"lowest site": {"place": "0.2 Å from a bridge", "nearest_neighbours_A": "2 Cu at 2.30, 1 Pd at 2.51", "size_of_the_adatom's_moment_muB": 2.14}, "saddle of the easiest hop": {"place": "0.2 Å from a bridge", "nearest_neighbours_A": "1 Cu at 2.28, 1 Pd at 2.36, 1 Cu at 2.71", "size_of_the_adatom's_moment_muB": 2.19}}, "RPBE": {"lowest site": {"place": "0.4 Å from a bridge", "nearest_neighbours_A": "2 Cu at 2.40, 1 Pd at 2.56", "size_of_the_adatom's_moment_muB": 2.18}, "saddle of the easiest hop": {"place": "a bridge", "nearest_neighbours_A": "1 Cu at 2.38, 1 Pd at 2.45, 1 Cu at 2.84", "size_of_the_adatom's_moment_muB": 2.22}}}, "clean_surface": {"work_function_eV": {"r²SCAN+rVV10": 4.99, "PBEsol": 5.03, "RPBE": 4.68}, "top_layer's_d_band_centre_from_the_Fermi_level_eV": {"r²SCAN+rVV10": {"Cu": -2.49, "Pd": -2.48}}}, "free_atom": {"moment_muB": {"r²SCAN+rVV10": 3.0, "PBEsol": 3.0, "RPBE": 3.0}}, "run_times": ["r²SCAN+rVV10 relaxation of a bulk metal in the DFT code (1 atoms): 8 s on 8 vCPUs (AMD EPYC).", "r²SCAN+rVV10 relaxation of a clean slab (64 atoms): 311 s on 16 vCPUs (AMD EPYC).", "search for sites and paths on the learned potential PET-OMat-S v1.0.0 (65 atoms): 143 s on 8 vCPUs (AMD EPYC).", "r²SCAN+rVV10 single points that steer the search in the DFT code, 4 runs (65 atoms): 356 to 1,900 s each on 16 vCPUs (AMD EPYC, Intel Xeon).", "search for sites and paths on the learned potential PET-OMat-S v1.0.0, corrected to the DFT points so far, 9 runs (65 atoms): 153 to 360 s each on 8 vCPUs (AMD EPYC).", "r²SCAN+rVV10 points that settle a minimum, and its search for lower states, in the DFT code, 3 runs (65 atoms): 742 to 777 s each on 16 vCPUs (AMD EPYC, Intel Xeon).", "r²SCAN+rVV10 points that settle a saddle, and its search for lower states, in the DFT code, 2 runs (65 atoms): 1,835 to 5,756 s each on 16 vCPUs (AMD EPYC, Intel Xeon).", "r²SCAN+rVV10 single point of a clean slab, with the search for lower states, in the DFT code (64 atoms): 391 s on 16 vCPUs (AMD EPYC).", "r²SCAN+rVV10 states of a free atom in the DFT code (1 atoms): 152 s on 8 vCPUs (AMD EPYC).", "r²SCAN+rVV10 single points for the adatom's vibrations in the DFT code, 2 runs (65 atoms): 1,568 to 1,899 s each on 16 vCPUs (Intel Xeon).", "PBEsol relaxation of a bulk metal in the DFT code (1 atoms): 7 s on 8 vCPUs (AMD EPYC).", "PBEsol relaxation of a clean slab, 2 runs (64 atoms): 16 to 176 s each on 16 vCPUs (AMD EPYC).", "PBEsol single point of a clean slab, with the search for lower states, in the DFT code (64 atoms): 378 s on 16 vCPUs (Intel Xeon).", "PBEsol states of a free atom in the DFT code (1 atoms): 26 s on 8 vCPUs (AMD EPYC).", "PBEsol points that settle a minimum, and its search for lower states, in the DFT code, 4 runs (65 atoms): 429 to 1,211 s each on 16 vCPUs (Intel Xeon).", "PBEsol points that settle a saddle, and its search for lower states, in the DFT code, 3 runs (65 atoms): 226 to 845 s each on 16 vCPUs (Intel Xeon).", "PBEsol single points that steer the search in the DFT code, 2 runs (65 atoms): 137 to 149 s each on 16 vCPUs (AMD EPYC).", "RPBE relaxation of a bulk metal in the DFT code (1 atoms): 6 s on 8 vCPUs (AMD EPYC).", "RPBE relaxation of a clean slab, 2 runs (64 atoms): 33 to 198 s each on 16 vCPUs (AMD EPYC).", "RPBE single point of a clean slab, with the search for lower states, in the DFT code (64 atoms): 201 s on 16 vCPUs (Intel Xeon).", "RPBE states of a free atom in the DFT code (1 atoms): 30 s on 8 vCPUs (AMD EPYC).", "RPBE points that settle a minimum, and its search for lower states, in the DFT code, 3 runs (65 atoms): 648 to 900 s each on 16 vCPUs (Intel Xeon).", "RPBE points that settle a saddle, and its search for lower states, in the DFT code, 2 runs (65 atoms): 1,404 to 2,531 s each on 16 vCPUs (Intel Xeon).", "RPBE single points that steer the search in the DFT code (65 atoms): 345 s on 16 vCPUs (Intel Xeon 6975P-C)."]}